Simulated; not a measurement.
{"formula": "BaCuAmS3", "space_group": "Cmcm", "property": "plasma frequency and Fermi velocity", "method": {"name": "r²SCAN", "program": "The DFT code and BoltzTraP2 26.3.1", "known_error": "In our tests on 28 metals, its plasma frequencies missed the measured ones by 13% in the median and were mostly too high, most of all in the magnets Fe and FeSn, at 1.7 and 2.6 times the measured."}, "notes": ["BoltzTraP2 interpolated the bands from 344 irreducible k-points. The sums over the Fermi surface are at 300 K, without spin–orbit coupling. The plasma frequency is Drude's, unscreened. All electrons are taken to have one mean free path λ, which isn't calculated. Correlations that make electrons heavier are left out.", "In reality an actinide's 5f bands are much changed by spin–orbit coupling and by correlation, which are left out, so these figures are only a rough guide wherever those bands reach the Fermi level.", "These are the figures of the magnetic order that is given, and can change much with that order.", "The remaining notes are on the crystal's structure and ground state.", "Nearly all the compounds of Am from which the hull is built are copies of like elements' compounds, so a missing competing phase is likelier than usual.", "A partly filled 5f shell has several states in r²SCAN, and a calculation can end in one that is up to 0.1 eV per atom above the lowest, with another gap and another ranking of the magnetic orders. In our tests against measurement, r²SCAN bound trivalent americium too weakly, by about 0.8 eV for each Am atom, and tetravalent by 0.4. So it can make americium divalent where it really isn't.", "The ground state's moments on americium are the spins alone, without the orbital moments that spin–orbit coupling brings. In trivalent americium, the usual kind, the orbital moment cancels the spin, so americium may really have no moment.", "r²SCAN puts the filled 5f levels of americium too high and the empty ones too low, which can close a gap, and then makes its magnetic order unreliable.", "r²SCAN can give a metal moments that are too large, or that the real one lacks, and can choose the wrong order."], "caution": "The crystal's structure or ground state is in some doubt; see the notes after the results.", "values": {"plasma_frequency_eV": 1.35, "rms_fermi_velocity_1e5_m_per_s": 1.98, "resistivity_times_mean_free_path_1e-16_ohm_m2": 58.0, "lowest_plasma_frequency_eV": 0.43, "highest_plasma_frequency_eV": 1.95, "resistivity_times_mean_free_path_along_best_axis_1e-16_ohm_m2": 28.9, "resistivity_times_mean_free_path_along_worst_axis_1e-16_ohm_m2": 418, "spin_polarisation_of_current_percent": 100}, "structure": {"cell": {"a": 4.073, "b": 13.445, "c": 10.488}, "sites": [["Ba", "4c", 0, 0.2565, 0.25], ["Cu", "4c", 0, 0.5339, 0.25], ["Am", "4a", 0, 0, 0], ["S", "4c", 0, 0.9385, 0.25], ["S", "8f", 0, 0.3661, 0.5698]], "relaxed_in": "r²SCAN", "starting_structure": "a guess, made by putting other elements into another crystal's structure, with its cell estimated from like compounds, by learned potentials and a fit to DFT's volumes"}, "ground_state": {"method": "r²SCAN", "program": "dft", "energy_above_hull_meV_per_atom": 0, "magnetic_order": "ferromagnetic", "kind_of_order_is_decided_in_this_method": false}, "notes_on_the_results": {"notes": ["The plasma frequency is 1.95 eV along a, 1.21 along c and 0.43 along b, with a root mean square of 1.35.", "The resistivity times λ is 28.9 × 10⁻¹⁶ Ω m² along a, 67.9 along c and 418 along b, with a harmonic mean of 58.0.", "The mean plasma frequency is 1.35 eV for the majority spin and 0.00 eV for the minority spin, which add in squares. In these sums the two spins have 0.42 and 0.00 states per eV and atom. With one relaxation time, the current's spin polarisation is 100%, in favour of the majority spin.", "The remaining notes are on the crystal's structure and ground state.", "The magnetic order is undecided, since the lowest states are too close to rank with confidence.", "Spin–orbit coupling takes the ground state's density of states at the Fermi level from 0.44 to 0.58 per eV per atom."]}, "run_times": {"this_property": ["r²SCAN single point with band energies, 5 runs (12 atoms, 288 k-points, spin-polarised): from 72 s (bands at 66 k-points) to 2.9 min (bands at 320 k-points) on 16 vCPUs (Intel Xeon), summing to 8.9 min.", "BoltzTraP2, band interpolation and Boltzmann transport, 3 runs (12 atoms, 6 bands): from 2 s (66 irreducible k-points) to 2 s (344 irreducible k-points) on 4 vCPUs (AMD EPYC), summing to 6 s.", "Together these used 2.4 vCPU-hours."]}}